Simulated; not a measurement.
{"formula": "Mn2ZrAl", "space_group": "Fm-3m", "property": "magnetic moments under pressure", "method": {"name": "r²SCAN, from cells of slightly less and more volume with the shape and atoms relaxed, at 0 K", "program": "dft", "known_error": "In our tests of r²SCAN on three strongly magnetic metals, the net moment's fall with pressure was within 12% of the measured one in two of them, but three times too small in YFe₂, and in 29 crystals whose d ln m/d ln V was 1 or more, another meta-GGA found no magnetic order in half, and typically differed by a factor of two in the rest."}, "notes": ["r²SCAN can give V, Cr or Mn moments that are too large, or that the real metal lacks, and may then make it far too soft. In one test, on ten metals in which a third or more of the atoms were of those elements and had at least 1 μB, three bulk moduli were 24 to 43% below the measured ones, and the rest within 18%.", "The remaining notes are on the crystal's structure and ground state.", "r²SCAN can give a metal moments that are too large, or that the real one lacks, and can choose the wrong order.", "r²SCAN's large moments on Mn made several metals' volumes over 5% too large in our tests."], "values": {"log_moment_slope_with_log_volume": 1.02, "hydrostatic_bulk_modulus_GPa": 83.5}, "structure": {"cell": {"a": 6.365}, "sites": [["Mn", "8c", 0.25, 0.25, 0.25], ["Zr", "4a", 0, 0, 0], ["Al", "4b", 0.5, 0.5, 0.5]], "relaxed_in": "r²SCAN", "starting_structure": "a calculated one from the Open Quantum Materials Database"}, "ground_state": {"method": "r²SCAN", "program": "dft", "energy_above_hull_meV_per_atom": 114, "magnetic_order": "ferrimagnetic"}, "notes_on_the_results": {"notes": ["With 2% less and more volume (steps of 0.02 in ln V), and the shape and atoms relaxed, in the same magnetic order, the pressure changes by +1.71 and −1.63 GPa, which is a bulk modulus of 83.5 GPa.", "The integral of the spin density's size, which is 2.00 μB per atom, changes by −2.11% when squeezed and by +1.95% when stretched, so d ln m/d ln V is 1.02. The net moment changes by −0.150 and +0.139 μB per formula unit."]}, "run_times": {"this_property": ["r²SCAN relaxation in a fixed cell, 3 runs (4 atoms, 15×15×15 k-mesh, spin-polarised, 1 step): 4 to 7 s each on 16 vCPUs (Intel Xeon), summing to 18 s."]}}